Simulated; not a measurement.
{"series": "Core levels after adsorption of O on the bare (100) faces of group IV", "what_changes": "the crystal", "about": "These values are gathered from the members' own records, and the series may have further members that aren't given here. A pair of members is compared in the methods that have both. The methods disagree on it if two put it in opposite orders, each by more than any stated margin, and it's otherwise too close to tell if one is within that margin. Signs are counted likewise. A percentage is null where the mean size is within the margin. Agreement between methods doesn't show that they're right.", "quantities": [{"quantity": "O 1s binding energy from the clean face's vacuum level, in eV", "methods_and_checks": ["Plane-wave PAW DFT in VASP 6.6.1, as the difference of total energies with and without a core hole, corrected on a surface for the hole's periodic images. Each functional takes the same structure, which r²SCAN+rVV10 in our DFT code relaxed, mostly from a learned potential's proposal. Each element's binding energies are tied to one measured line, so the functionals' agreement on their size shows little, and it's their changes between members that test them. The runs have a frozen core, and on our test molecules r²SCAN's 2p shifts of Al, Si, P and S were on average 6 to 7% larger than all-electron PySCF's, by up to 0.6 eV, and some metals' were off by as large a share or more. A small shift whose initial- and final-state parts nearly cancel can be off by a larger one. A member with unlike atoms of an element gives the sort that its note names. Unless the quantity names an element, that atom can be of another element from one member to the next, as the one that binds comes first. Outside metals each face has its own zero, its vacuum level, so a change of binding energy between faces includes that of their potentials, and spectra wouldn't show it as it stands. Members can differ in their site and coverage, and their own records have the known errors."], "members": [{"member": "bare Si₀.₅Ge₀.₅(100), with buckled dimers (p(2×2))", "note": "1s of O, bonded to 2 Si of the surface", "r²SCAN": 536.12, "HSE06": 536.0, "PBEsol": 536.09}, {"member": "bare Ge(100), with buckled dimers (p(2×2))", "note": "1s of O, bonded to 2 Ge of the surface", "r²SCAN": 534.75, "HSE06": 534.66, "PBEsol": 534.87}], "agreement": {"margin": 0.1, "all methods": {"on_each_member's_sign": {"agree": 2, "disagree": 0}, "on_each_pair's_order": {"agree": 1, "disagree": 0}}, "HSE06 against r²SCAN": {"on_each_member's_sign": {"agree": 2, "disagree": 0}, "on_each_pair's_order": {"agree": 1, "disagree": 0}, "mean_difference": -0.105, "mean_absolute_difference_as_percent_of_the_mean_size": 0.0, "mean_absolute_difference_in_changes_between_members_as_percent_of_their_mean_size": 2.2}, "PBEsol against r²SCAN": {"on_each_member's_sign": {"agree": 2, "disagree": 0}, "on_each_pair's_order": {"agree": 1, "disagree": 0}, "mean_difference": 0.045, "mean_absolute_difference_as_percent_of_the_mean_size": 0.0, "mean_absolute_difference_in_changes_between_members_as_percent_of_their_mean_size": 10.9}}}, {"quantity": "shift from the substrate's own line, of a surface atom that the species has changed, in eV", "methods_and_checks": ["Plane-wave PAW DFT in VASP 6.6.1, as the difference of total energies with and without a core hole, corrected on a surface for the hole's periodic images. Each functional takes the same structure, which r²SCAN+rVV10 in our DFT code relaxed, mostly from a learned potential's proposal. Each element's binding energies are tied to one measured line, so the functionals' agreement on their size shows little, and it's their changes between members that test them. The runs have a frozen core, and on our test molecules r²SCAN's 2p shifts of Al, Si, P and S were on average 6 to 7% larger than all-electron PySCF's, by up to 0.6 eV, and some metals' were off by as large a share or more. A small shift whose initial- and final-state parts nearly cancel can be off by a larger one. A member with unlike atoms of an element gives the sort that its note names. Unless the quantity names an element, that atom can be of another element from one member to the next, as the one that binds comes first. Outside metals each face has its own zero, its vacuum level, so a change of binding energy between faces includes that of their potentials, and spectra wouldn't show it as it stands. Members can differ in their site and coverage, and their own records have the known errors."], "members": [{"member": "bare Si₀.₅Ge₀.₅(100), with buckled dimers (p(2×2))", "note": "2p3/2 of surface Si bonded to Si and Ge, and to O of the species; its own record has a doubt. Its energy was slow to settle, probably as electrons drifted into a level that the hole pulls down, so every functional's value may include some or all of that transfer.", "HSE06": 1.22, "PBEsol": 0.98}, {"member": "bare Ge(100), with buckled dimers (p(2×2))", "note": "3d5/2 of surface Ge bonded to 2 Ge, and to O of the species; the mean of 1 at 0.05 and 1 at 0.65 in r²SCAN; its own record has a doubt. At least one line's energy was slow to settle, probably as electrons drifted into a level that the hole pulls down, so every functional's value may include some or all of that transfer.", "HSE06": 0.44}]}]}